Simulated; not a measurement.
{"formula": "PaNpVO6", "space_group": "P-31c", "property": "Bader charges", "method": {"name": "r²SCAN+U (U = 1 eV on Np and 1 eV on V), with Bader's analysis of the density", "program": "our DFT code", "known_error": "In our tests on over 100 crystals, our DFT code's and VASP's mean charges of an element differed by 0.01 e in the median, and by about 0.3 e at most, in perchlorates, where our DFT code's match a calculation with all the electrons."}, "notes": ["A Bader charge is not an oxidation state: in a salt it's usually smaller, and in an alloy it also counts how the atoms share the space.", "Our own script averages the atoms' charges, and gives any maximum of the density on a bond between two like atoms of a non-metal or metalloid to those atoms.", "The values leave out spin–orbit coupling.", "The remaining notes are on the crystal's structure and ground state.", "Few compounds of Pa have been made, so a missing competing phase is likelier than usual.", "The ground state's moments on neptunium are the spins alone, without the orbital moments that spin–orbit coupling brings. The real moments on neptunium, and their order, may be quite different, or they may vanish.", "In our tests on oxides, the gap in r²SCAN with a U missed measured ones by 0.5 eV on average, and was about as often too wide as too narrow.", "r²SCAN+U can choose the wrong magnetic order, or give one to a crystal that really has none."], "caution": "The crystal's structure or ground state is in some doubt; see the notes after the results.", "structure": {"cell": {"a": 5.447, "c": 9.634}, "sites": [["Pa", "2c", "1/3", "2/3", 0.25], ["Np", "2b", 0, 0, 0], ["V", "2d", "2/3", "1/3", 0.25], ["O", "12i", 0.0214, 0.3535, 0.6354]], "relaxed_in": "r²SCAN+U (U = 1 eV on Np and 1 eV on V)", "starting_structure": "a calculated one from the Alexandria database"}, "values": {"mean_charges_e": {"Pa": 2.93, "Np": 2.61, "V": 1.97, "O": -1.25}, "mean_basin_volumes_Å3": {"Pa": 15.8, "Np": 17.0, "V": 7.9, "O": 13.9}}, "ground_state": {"method": "r²SCAN+U", "program": "our DFT code", "energy_above_hull_meV_per_atom": 115, "magnetic_order": "ferromagnetic"}, "notes_on_the_results": {"notes": ["The remaining notes are on the crystal's structure and ground state.", "The gap depends on the magnetic order: on the k-points of the final runs in r²SCAN+U, an order with opposed spins at +8.4 meV per Np or V atom has a gap about 0.4 eV wider than the given order's."]}, "run_times": {"this_property": ["Our DFT code, r²SCAN+U single point with Bader charges (18 atoms, 192 k-points, spin-polarised): 21 s on 16 vCPUs (AMD EPYC)."]}}